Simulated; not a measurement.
{"formula": "HgCdTe2", "space_group": "Pnma", "property": "electric field gradients and quadrupole couplings", "method": {"name": "r²SCAN+rVV10", "program": "dft", "known_error": "These runs use's own PAW data, which differ from the ground state's."}, "notes": ["The gradients are for atoms at rest. Vzz is the tensor's principal value of largest size. A coupling is the size of eQVzz/h, for the isotope's tabulated quadrupole moment Q (Stone, IAEA, INDC(NDS)-0833, 2021). A site's number counts its element's sites in the structure's order.", "Spin–orbit coupling is left out, which can move the gradients at and beside Hg and Te. In our tests it moved some heavy elements' by next to nothing, and Bi's in Bi₂Se₃ by over half.", "We haven't compared a gradient at Hg with measurement, so the known error doesn't cover it.", "The remaining notes are on the crystal's structure and ground state.", "Without spin–orbit coupling, a narrow gap in r²SCAN+rVV10 of a compound of Sb, Te, Hg or Tl can be too wide as well as too narrow.", "With spin–orbit coupling a gap in r²SCAN+rVV10 is usually too narrow, so it needn't be nearer the real one than the gap without."], "caution": "The crystal's structure or ground state is in some doubt; see the notes after the results.", "structure": {"cell": {"a": 11.419, "b": 4.554, "c": 12.322}, "sites": [["Hg", "4c", 0.1247, 0.25, 0.1047], ["Cd", "4c", 0.045, 0.25, 0.6333], ["Te", "4c", 0.3547, 0.25, 0.0361], ["Te", "4c", 0.5066, 0.25, 0.6458]], "relaxed_in": "r²SCAN+rVV10", "starting_structure": "a calculated one from the Alexandria database"}, "values": {"sites": {"Hg": {"Vzz_1e21_V_per_m2": 47.0, "asymmetry": 0.01, "Vzz_axis": "at 88° to its shortest bond (to Te)", "isotope": "201Hg", "quadrupole_coupling_size_MHz": 439, "highest_NQR_line_MHz": 220}, "Cd": {"Vzz_1e21_V_per_m2": 12.7, "asymmetry": 0.32}, "Te1": {"Vzz_1e21_V_per_m2": 20.5, "asymmetry": 0.52}, "Te2": {"Vzz_1e21_V_per_m2": -18.1, "asymmetry": 0.78}}}, "ground_state": {"method": "r²SCAN+rVV10", "program": "dft", "energy_above_hull_meV_per_atom": 126, "magnetic_order": "none"}, "notes_on_the_results": {"notes": ["Among the atoms of Hg, Vzz lies along 2 different directions.", "The remaining notes are on the crystal's structure and ground state.", "Another structure of this formula, one from the Materials Project in space group R3m, lies 122 meV per atom below the crystal.", "The ground state's band edges weren't searched for again with spin–orbit coupling, so its gap with that may be too wide."]}, "run_times": {"this_property": ["r²SCAN+rVV10 single point with electric field gradients (16 atoms, 72 k-points): 39 s on 4 vCPUs (Intel Xeon)."]}}